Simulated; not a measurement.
{"formula": "Ba3Tb2O5Cl2", "space_group": "I4/mmm", "property": "vacancy", "of": {"defect": "O vacancy", "charge": 0}, "method": {"name": "r²SCAN supercell, relaxed in a fixed cell", "program": "our DFT code", "known_error": "In 25 pure metals the vacancy's energy was 0.3 eV from the measured one on average and up to 1.1 eV off, and O's in twelve oxides 0.8 eV and up to 1.9; no alloy or metallic compound was checked, and of magnetic compounds only two oxides, whose O vacancies were 0.3 and 0.9 eV too high."}, "notes": ["Only the neutral defect was calculated, though in a crystal with a gap a charged one may cost less.", "An element's sites are numbered in the order in which the structure lists them.", "The remaining notes are on the crystal's structure and ground state.", "Tb is calculated as trivalent, with its 4f electrons held in the core, so their moment and levels are left out. Its PAW file is pslibrary's, regenerated with an added f projector that was set by agreement with VASP.", "Tb's filled 4f level can really lie above the anions' bands, and narrow the gap greatly.", "The gap in r²SCAN is usually too narrow, unless a real 4f level lies inside it."], "structure": {"cell": {"a": 4.444, "c": 24.975}, "sites": [["Ba", "2a", 0, 0, 0], ["Ba", "4e", 0, 0, 0.162], ["Tb", "4e", 0, 0, 0.4141], ["O", "2b", 0, 0, 0.5], ["O", "8g", 0, 0.5, 0.0975], ["Cl", "4e", 0, 0, 0.2944]], "relaxed_in": "r²SCAN", "starting_structure": "a calculated one from the Open Quantum Materials Database"}, "values": {"formation_energy_with_its_atom_put_in_its_element_eV": null, "element_as": null, "change_of_net_moment_without_4f_moments_muB": null}, "ground_state": {"method": "r²SCAN", "program": "our DFT code", "energy_above_hull_meV_per_atom": 6, "magnetic_order_without_4f_moments": "none"}, "notes_on_the_results": {"notes": ["Its energy isn't settled. The crystal itself has a lower form, into which the defect lets it relax. With the atom put back, the supercell of 108 atoms relaxes to 4 meV per atom under the crystal, or 0.46 eV in all. There O has moved furthest, by 0.61 Å, and to within 0.1 Å the space group is Immm. In a supercell of 108 atoms that repeats every 13.3 Å, the calculation gave 6.42 eV for the vacancy on O2, against O₂ molecules. The vacancy is set against the supercell relaxed without it, which lies 0.46 eV under the undistorted crystal. A lone vacancy's energy in this crystal may be very different, so nothing here counts as a value. A learned potential (PET-OMat) finds the crystal itself ready to distort, as DFT does, so DFT started from the undistorted crystal. Other minima weren't looked for, and one may be lower."]}, "run_times": {"this_property": ["The learned potential PET-OMat, relaxations of a supercell with a vacancy (107 atoms, 2 defect positions): 2.8 min on 16 vCPUs (AMD EPYC).", "Our DFT code, r²SCAN relaxation in a fixed cell, 4 runs (4 k-points): from 42 s (108 atoms, 7 steps) to 4.4 min (107 atoms, spin-polarised, 8 steps) on 16 vCPUs (Intel Xeon), summing to 6.8 min.", "Our DFT code, r²SCAN single point, 7 runs: from 37 s to 5.7 min (both of those: 107 atoms, 4 k-points, spin-polarised) on 16 vCPUs (Intel Xeon), summing to 18 min.", "Our DFT code, r²SCAN single point, 2 runs (12 atoms): 7 s (36 k-points) and 9 s (72 k-points) on 4 vCPUs (Intel Xeon).", "Together these used 7.2 vCPU-hours.", "Its runs, timed or not, include those on the perfect crystal, but not any shared ones behind its element's energy."]}}